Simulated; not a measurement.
{"formula": "PbS", "space_group": "Fm-3m", "property": "relaxed structure and ground state", "method": {"name": "LAK", "program": "VASP 6.6.1", "in_general": "The crystal is relaxed with density functional theory in VASP, a plane-wave PAW code, using LAK, a meta-GGA functional, with spin. DFT starts from a learned potential's guess (PET-MAD or PET-OMat) where that lies near the starting structure, and from the starting structure too where the guess goes far. A few collinear magnetic orders are tried wherever a moment survives, and the relaxation keeps the starting symmetry unless such an order lowers it. All this is at 0 K, for perfectly ordered crystals, without zero-point energy, spin–orbit coupling, a Hubbard U or long-range dispersion forces. VASP gives the energies, forces and stresses, and our own optimiser moves the atoms and the cell, with the stress corrected for the finite cutoff.", "caveats": ["Spin–orbit coupling, which is left out, may narrow or close this gap. In our tests on 186 insulators with lead, pooled over methods from PBE and r²SCAN to hybrids and G₀W₀, it took 0.3 eV off the gap in the median, and up to 1.4."]}, "structure": {"cell": {"a": 6.105}, "sites": [["Pb", "4a", 0, 0, 0], ["S", "4b", 0.5, 0.5, 0.5]], "relaxed_in": "LAK", "starting_structure": "a measured one from the Crystallography Open Database", "before_relaxation": {"space_group": "Fm-3m", "cell": {"a": 5.93}, "sites": [["Pb", "4a", 0, 0, 0], ["S", "4b", 0.5, 0.5, 0.5]]}}, "values": {"volume_Å3_per_atom": 28.44, "density_g_per_cm3": 6.99, "formation_energy_eV_per_atom": -0.73, "band_gap_eV": 1.25, "least_direct_gap_eV": 1.25, "magnetic_order": "none"}, "measured": ["Measured at 250 K: a = 5.930 Å (Noda et al., Acta Crystallographica C, 1987; COD 9013402). The relaxed volume is 9.1% larger."], "notes_on_the_results": {"notes": ["Relaxed PbS: space group Fm-3m, 2 atoms in the primitive cell, 28.44 Å³ per atom, 6.99 g/cm³", "Neighbours: Pb has 6 S at 3.05 Å [PbS₆ octahedron]. S has 6 Pb at 3.05 Å.", "Formation energy: −0.730 eV per atom, from fcc Pb (space group Fm-3m) and orthorhombic S₈ (space group Fddd).", "Magnetism: no moments survive from a start with parallel spins.", "Band gap (LAK): 1.25 eV, direct, at L. Spin–orbit coupling, which is left out, may narrow or close this gap. In our tests on 186 insulators with lead, pooled over methods from PBE and r²SCAN to hybrids and G₀W₀, it took 0.3 eV off the gap in the median, and up to 1.4."]}, "run_times": {"this_calculation": ["VASP, LAK single point (2 atoms, 5×5×5 k-mesh, spin-polarised, light settings): 35 s on 4 vCPUs (Intel Xeon).", "The learned potential PET-OMat, finite-difference Hessian to precondition DFT's relaxation, 2 runs (2 atoms): 9 s each on 4 vCPUs (AMD EPYC).", "VASP, LAK relaxation, 2 runs (2 atoms): 1.8 min (7×7×7 k-mesh, 3 steps) and 2.1 min (5×5×5 k-mesh, 4 steps) on 4 vCPUs (Intel Xeon).", "VASP, LAK single point with band energies (2 atoms, 6×6×6 k-mesh, bands at 49 k-points): 93 s on 4 vCPUs (Intel Xeon).", "Together these used 25 vCPU-minutes."]}}